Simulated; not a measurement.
{"material": "amorphous Si₀.₈Ti₀.₂O₂ on 4H-SiC", "family": "amorphous insulators on GaN and silicon carbide", "design": {"channel": "4H-SiC", "host": "Si", "guest": "Ti", "share": 0.2, "nitrogen": 0}, "what": "one cell of amorphous Si₀.₈Ti₀.₂O₂", "formula": "Ti8O80Si32", "method": "Quenched from the melt with the learned potential PET-MAD, which also gave the vibrations, and relaxed with its cell in r²SCAN (our DFT code). The gap with vibrations is from one snapshot, so its difference from the gap at rest is noisy. A gap is at Γ. It passes over one filled level for every 20 anions, and up to as many empty ones that are spread over fewer than ten atoms. The optical permittivity is from r²SCAN in VASP.", "check_against_measurements": {"summary": "Barriers for holes were compared with 18 photoemission values from three groups, mostly of simple oxides on GaN. A change of insulator within one group's values was 0.63 eV off, against 1.03 eV for predicting no change, but among the metal oxides alone it was hardly better than predicting no change. Barriers for electrons failed the same check (1.6 eV off, no better than no change), and oxynitrides, the interface's own dipole and the other properties are unchecked.", "properties": {"barrier for holes": {"bar": "missed, with an error in a change of 0.63 eV, where 0.5 was allowed and predicting no change gives 1.03", "least_change_taken_as_resolved": "0.65 eV"}}, "failed": {"barrier for electrons": "an error in a change of 1.63 eV, against a bar of 0.50 and 1.60 for predicting no change"}}, "known_limit": "Against 12 measured cases on GaN and SiC, ten of this method's conduction edges were within about 0.8 eV, as often high as low. MgO's was about 3 eV too low, and that of an oxide of Al and Ti 1.5 eV too high. So a change in the barrier for electrons between insulators was no better than predicting none.", "caveats": ["By our own rule, a cell is partly crystallised if its cations' strongest Bragg peak is over half a perfect crystal's. Glassy ones have 0.15 to 0.4 of it, and some lie between.", "The hybrid's gaps of these glasses can miss those of real films by about 2 eV either way. Silica's is 9.9 eV against a measured 8.9 (Afanas'ev and Stesmans, 2000), and MgO's barriers on GaN are 2.3 eV for holes and 0.1 for electrons, against a measured 1.2 and 2.8 (Supardan and colleagues, 2019)."], "quench_ps": 13.8, "partly_crystallised": false, "density_g_cm3": 2.419, "optical_permittivity_zz": 2.449, "gap_ev": {"r2scan": 4.192, "hse06": 5.515, "dielectric_dependent_pbe0": 7.973, "dielectric_dependent_pbe0_with_vibrations": 7.953}, "cations": {"Si": {"anions_around": 4.0, "median_bond_angstrom": 1.621}, "Ti": {"anions_around": 5.125, "median_bond_angstrom": 1.876}}, "largest_force_left_ev_angstrom": 0.036, "structure_from_learned_potential": {"lattice_angstrom": [[12.103, 0.0, 0.0], [0.0, 12.103, 0.0], [0.0, 0.0, 12.103]], "sites_fractional": [["Si", 0.6326, 0.2314, 0.6986], ["O", 0.5604, 0.6663, 0.8656], ["Si", 0.8786, 0.5055, 0.3959], ["O", 0.5039, 0.2828, 0.722], ["O", 0.1946, 0.3364, 0.9905], ["O", 0.2217, 0.8573, 0.5746], ["O", 0.211, 0.6864, 0.0914], ["Si", 0.3964, 0.3416, 0.4082], ["O", 0.2541, 0.2715, 0.7542], ["Si", 0.6019, 0.9701, 0.2748], ["O", 0.9782, 0.3461, 0.0459], ["O", 0.4096, 0.4738, 0.4329], ["O", 0.0637, 0.1593, 0.9609], ["O", 0.431, 0.5817, 0.7152], ["Ti", 0.8917, 0.6209, 0.9979], ["O", 0.4985, 0.2932, 0.3381], ["O", 0.5489, 0.4047, 0.0152], ["O", 0.5249, 0.1766, 0.1412], ["O", 0.6867, 0.8162, 0.7411], ["O", 0.5084, 0.6728, 0.3956], ["O", 0.7257, 0.3007, 0.6353], ["O", 0.0587, 0.3661, 0.822], ["O", 0.8408, 0.7122, 0.626], ["O", 0.3279, 0.6101, 0.2841], ["O", 0.175, 0.8603, 0.962], ["Si", 0.4265, 0.1608, 0.0516], ["Ti", 0.1944, 0.6132, 0.2201], ["O", 0.6058, 0.4844, 0.2032], ["Si", 0.9723, 0.9534, 0.4272], ["Si", 0.9379, 0.7191, 0.5343], ["Ti", 0.2114, 0.3836, 0.8431], ["O", 0.9703, 0.4446, 0.3205], ["Ti", 0.2647, 0.3243, 0.1874], ["O", 0.3159, 0.6721, 0.4891], ["O", 0.164, 0.4663, 0.1985], ["O", 0.6761, 0.1925, 0.8196], ["Si", 0.4486, 0.2003, 0.6237], ["Si", 0.8464, 0.0391, 0.2127], ["O", 0.1253, 0.7226, 0.3022], ["O", 0.5579, 0.0833, 0.3307], ["O", 0.0891, 0.8364, 0.7648], ["Si", 0.0049, 0.1399, 0.6133], ["Si", 0.3178, 0.808, 0.493], ["O", 0.9878, 0.5664, 0.1159], ["Ti", 0.4873, 0.3593, 0.885], ["O", 0.9856, 0.7471, 0.9523], ["O", 0.9303, 0.2449, 0.5804], ["O", 0.3622, 0.4269, 0.8833], ["Si", 0.1714, 0.8494, 0.3067], ["O", 0.0579, 0.7148, 0.5939], ["Si", 0.4701, 0.9152, 0.0598], ["O", 0.2892, 0.8537, 0.37], ["O", 0.7777, 0.6891, 0.9111], ["O", 0.7751, 0.9049, 0.9423], ["Si", 0.7095, 0.7267, 0.6439], ["Si", 0.5574, 0.5721, 0.7634], ["Si", 0.1534, 0.7781, 0.6613], ["Ti", 0.0097, 0.4328, 0.1737], ["Si", 0.5611, 0.2019, 0.2668], ["Si", 0.2313, 0.1513, 0.704], ["O", 0.6046, 0.8723, 0.3627], ["O", 0.979, 0.1134, 0.7451], ["Si", 0.3929, 0.6029, 0.4017], ["Si", 0.5015, 0.4722, 0.1181], ["Si", 0.772, 0.2655, 0.1563], ["O", 0.9961, 0.9646, 0.9046], ["O", 0.898, 0.0074, 0.3302], ["O", 0.8952, 0.4308, 0.6946], ["O", 0.5187, 0.926, 0.1805], ["O", 0.1797, 0.069, 0.8004], ["O", 0.8448, 0.1059, 0.9308], ["O", 0.4455, 0.8431, 0.5158], ["O", 0.9035, 0.9777, 0.1059], ["O", 0.5492, 0.8394, 0.9808], ["O", 0.4215, 0.029, 0.0175], ["O", 0.7257, 0.2476, 0.0317], ["O", 0.4493, 0.2189, 0.9362], ["O", 0.573, 0.1436, 0.6109], ["O", 0.0911, 0.9338, 0.3698], ["Si", 0.5516, 0.7883, 0.4513], ["O", 0.7766, 0.546, 0.3184], ["O", 0.1166, 0.263, 0.1683], ["Ti", 0.6854, 0.7926, 0.8885], ["Ti", 0.4552, 0.6971, 0.9747], ["O", 0.138, 0.1584, 0.6072], ["O", 0.8334, 0.4198, 0.4887], ["O", 0.9763, 0.037, 0.5321], ["O", 0.3528, 0.1134, 0.6595], ["O", 0.2547, 0.7101, 0.7094], ["O", 0.8496, 0.3105, 0.8604], ["O", 0.4746, 0.6009, 0.0806], ["O", 0.8114, 0.3935, 0.1712], ["O", 0.6843, 0.2482, 0.2543], ["O", 0.9296, 0.6148, 0.4533], ["O", 0.5881, 0.4527, 0.8063], ["O", 0.6494, 0.6115, 0.6753], ["O", 0.3672, 0.8238, 0.0577], ["Si", 0.7731, 0.2171, 0.9108], ["Si", 0.2313, 0.8164, 0.0737], ["O", 0.3188, 0.1981, 0.1207], ["O", 0.3392, 0.6605, 0.8946], ["O", 0.4005, 0.2755, 0.5255], ["O", 0.3894, 0.4154, 0.1629], ["Si", 0.0869, 0.2695, 0.0362], ["O", 0.1943, 0.8886, 0.1793], ["Si", 0.7378, 0.5085, 0.1958], ["Si", 0.0565, 0.0859, 0.8508], ["Si", 0.847, 0.3496, 0.6003], ["Si", 0.8711, 0.9854, 0.9769], ["O", 0.2147, 0.5183, 0.7725], ["O", 0.2861, 0.3143, 0.3375], ["O", 0.9158, 0.517, 0.8971], ["O", 0.9245, 0.8359, 0.4684], ["O", 0.7737, 0.5922, 0.0988], ["Si", 0.062, 0.8358, 0.8952], ["O", 0.6541, 0.7686, 0.5316], ["O", 0.7191, 0.9971, 0.2155], ["Si", 0.3116, 0.6081, 0.7722], ["Si", 0.933, 0.4075, 0.8219], ["O", 0.8625, 0.1696, 0.1845]]}, "structure_after_r2scan": {"lattice_angstrom": [[12.115, -0.236, 0.058], [-0.236, 12.077, -0.146], [0.058, -0.146, 12.026]], "sites_fractional": [["Si", 0.6312, 0.2176, 0.6976], ["O", 0.554, 0.6689, 0.86], ["Si", 0.8738, 0.4968, 0.3977], ["O", 0.5066, 0.2724, 0.7237], ["O", 0.1975, 0.3361, 0.9966], ["O", 0.2322, 0.8639, 0.5844], ["O", 0.2163, 0.6837, 0.0938], ["Si", 0.3978, 0.3467, 0.412], ["O", 0.2554, 0.2665, 0.7567], ["Si", 0.6032, 0.979, 0.2749], ["O", 0.9823, 0.3418, 0.0511], ["O", 0.4108, 0.4797, 0.441], ["O", 0.0621, 0.1561, 0.9608], ["O", 0.4231, 0.5861, 0.7054], ["Ti", 0.8857, 0.6191, 0.9981], ["O", 0.5014, 0.3027, 0.3412], ["O", 0.5554, 0.4163, 0.0056], ["O", 0.525, 0.1867, 0.1429], ["O", 0.6979, 0.8209, 0.75], ["O", 0.5181, 0.6791, 0.4072], ["O", 0.7279, 0.288, 0.6379], ["O", 0.0585, 0.3586, 0.829], ["O", 0.8398, 0.7158, 0.6217], ["O", 0.3426, 0.611, 0.286], ["O", 0.1721, 0.8567, 0.9661], ["Si", 0.4287, 0.1643, 0.0517], ["Ti", 0.208, 0.6121, 0.2248], ["O", 0.6009, 0.4905, 0.2011], ["Si", 0.9693, 0.95, 0.4232], ["Si", 0.934, 0.7211, 0.5255], ["Ti", 0.2124, 0.3797, 0.8463], ["O", 0.9621, 0.438, 0.3171], ["Ti", 0.2648, 0.3197, 0.1869], ["O", 0.32, 0.6807, 0.4897], ["O", 0.1619, 0.468, 0.2008], ["O", 0.6734, 0.1759, 0.817], ["Si", 0.4472, 0.1964, 0.6194], ["Si", 0.8507, 0.0498, 0.216], ["O", 0.1363, 0.7185, 0.3072], ["O", 0.5572, 0.0915, 0.3313], ["O", 0.0879, 0.8342, 0.7662], ["Si", 0.0027, 0.1334, 0.6139], ["Si", 0.3236, 0.8169, 0.4963], ["O", 0.9844, 0.5711, 0.115], ["Ti", 0.4862, 0.3643, 0.8793], ["O", 0.98, 0.7442, 0.9525], ["O", 0.9307, 0.2362, 0.5797], ["O", 0.363, 0.4312, 0.8847], ["Si", 0.1757, 0.8496, 0.3112], ["O", 0.0557, 0.7312, 0.5797], ["Si", 0.4735, 0.9192, 0.0575], ["O", 0.2926, 0.8633, 0.3752], ["O", 0.7708, 0.673, 0.9073], ["O", 0.7809, 0.8879, 0.9624], ["Si", 0.711, 0.7378, 0.643], ["Si", 0.5492, 0.5781, 0.7521], ["Si", 0.152, 0.7815, 0.6587], ["Ti", 0.007, 0.4417, 0.171], ["Si", 0.5621, 0.2103, 0.2694], ["Si", 0.2291, 0.1467, 0.7013], ["O", 0.607, 0.8813, 0.361], ["O", 0.9768, 0.1075, 0.7462], ["Si", 0.4003, 0.6084, 0.4078], ["Si", 0.5006, 0.4772, 0.1114], ["Si", 0.7723, 0.2684, 0.1548], ["O", 0.9952, 0.9601, 0.9064], ["O", 0.9029, 0.0157, 0.3313], ["O", 0.8999, 0.4215, 0.6978], ["O", 0.5205, 0.9314, 0.1795], ["O", 0.1766, 0.0633, 0.797], ["O", 0.8392, 0.093, 0.927], ["O", 0.4514, 0.8554, 0.5191], ["O", 0.9107, 0.9883, 0.1102], ["O", 0.5499, 0.8397, 0.9795], ["O", 0.4314, 0.0322, 0.0134], ["O", 0.7238, 0.2348, 0.0323], ["O", 0.4483, 0.2256, 0.9376], ["O", 0.5672, 0.1354, 0.6036], ["O", 0.0906, 0.9301, 0.3717], ["Si", 0.558, 0.8016, 0.4561], ["O", 0.7702, 0.5348, 0.3249], ["O", 0.1206, 0.2517, 0.17], ["Ti", 0.6873, 0.7834, 0.8937], ["Ti", 0.4492, 0.6997, 0.9708], ["O", 0.1359, 0.1551, 0.6059], ["O", 0.8339, 0.4096, 0.4916], ["O", 0.9722, 0.0257, 0.5363], ["O", 0.3478, 0.1091, 0.6522], ["O", 0.24, 0.7006, 0.7031], ["O", 0.8485, 0.2987, 0.8615], ["O", 0.4707, 0.6045, 0.076], ["O", 0.8054, 0.4006, 0.1567], ["O", 0.687, 0.2569, 0.2574], ["O", 0.9288, 0.6083, 0.4534], ["O", 0.5792, 0.4588, 0.7894], ["O", 0.6389, 0.6243, 0.6627], ["O", 0.3666, 0.8285, 0.0546], ["Si", 0.77, 0.2033, 0.9096], ["Si", 0.2316, 0.8147, 0.0753], ["O", 0.3186, 0.1927, 0.1216], ["O", 0.3325, 0.6639, 0.888], ["O", 0.4023, 0.2779, 0.5277], ["O", 0.3892, 0.414, 0.1544], ["Si", 0.0886, 0.2655, 0.0404], ["O", 0.1969, 0.8875, 0.1829], ["Si", 0.7341, 0.5112, 0.1967], ["Si", 0.0547, 0.0811, 0.8498], ["Si", 0.8491, 0.3397, 0.6017], ["Si", 0.8728, 0.9809, 0.9825], ["O", 0.2136, 0.508, 0.7683], ["O", 0.2887, 0.3174, 0.3386], ["O", 0.9137, 0.5082, 0.9025], ["O", 0.9143, 0.8296, 0.4511], ["O", 0.7736, 0.6037, 0.109], ["Si", 0.06, 0.8332, 0.8969], ["O", 0.6608, 0.7955, 0.5374], ["O", 0.7219, 0.0081, 0.2169], ["Si", 0.3043, 0.6075, 0.7653], ["Si", 0.9338, 0.3984, 0.826], ["O", 0.8651, 0.1809, 0.1888]]}, "run_times": ["r²SCAN and HSE06 on the channel's crystal in our DFT code (8 atoms): 8 s on 16 vCPUs (Intel Xeon).", "melt, quench and vibrations of the glass with PET-MAD, 6 runs (120 atoms): 1,881 to 2,859 s each on 4 vCPUs (AMD EPYC).", "r²SCAN relaxation of the glass in our DFT code, 6 runs (120 atoms): 203 to 392 s each on 16 vCPUs (AMD EPYC).", "levels of the glass in our DFT code, once with HSE06 and twice with dielectric-dependent PBE0, 6 runs (120 atoms): 291 to 526 s each on 16 vCPUs (AMD EPYC, Intel Xeon).", "melt and quench of the insulator on the channel with PET-MAD, 10 runs (285 atoms): 1,170 to 2,251 s each on 16 vCPUs (AMD EPYC).", "r²SCAN relaxation of the stack in our DFT code, 10 runs (381 atoms): 179 to 262 s each on 16 vCPUs (AMD EPYC, Intel Xeon)."]}